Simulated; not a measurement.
{"formula": "Ag3CuS2", "space_group": "I4_1/amd", "property": "relaxed structure and ground state", "method": {"name": "rev-vdW-DF2", "program": "VASP 6.6.1", "in_general": "The crystal is relaxed with density functional theory in VASP, a plane-wave PAW code, using rev-vdW-DF2, a nonlocal van der Waals functional, with spin. DFT starts from a learned potential's guess (PET-MAD or PET-OMat) where that lies near the starting structure, and from the starting structure too where the guess goes far. A few collinear magnetic orders are tried wherever a moment survives, and the relaxation keeps the starting symmetry unless such an order lowers it. All this is at 0 K, for perfectly ordered crystals, without zero-point energy, spin–orbit coupling or a Hubbard U. VASP gives the energies, forces and stresses, and our own optimiser moves the atoms and the cell, with the stress corrected for the finite cutoff."}, "values": {"volume_Å3_per_atom": 17.9, "density_g_per_cm3": 6.98, "formation_energy_eV_per_atom": -0.065, "band_gap_eV": 0.0, "magnetic_order": "none"}, "structure": {"origin_choice": 2, "cell": {"a": 8.352, "c": 12.316}, "sites": [["Ag", "8c", 0, 0, 0], ["Ag", "16g", 0.3162, 0.5662, 0.875], ["Cu", "8e", 0, 0.25, 0.2235], ["S", "16h", 0, -0.0109, 0.2142]], "relaxed_in": "rev-vdW-DF2", "starting_structure": "a measured one from the Crystallography Open Database", "before_relaxation": {"space_group": "I4_1/amd", "origin_choice": 2, "cell": {"a": 8.671, "c": 11.757}, "sites": [["Ag", "8c", 0, 0, 0], ["Ag", "16g", 0.3119, 0.5619, 0.875], ["Cu", "8e", 0, 0.25, 0.2153], ["S", "16h", 0, 0.001, 0.2125]]}}, "measured": ["Measured at an unlisted temperature: a = 8.671 Å and c = 11.757 Å (Baker et al., Australian Journal of Chemistry, 1992; COD 9012598). The relaxed volume is 2.8% smaller. In the measured cell, the relaxed fractional coordinates put every atom within 0.11 Å of its measured place."], "notes_on_the_results": {"notes": ["Relaxed Ag₃CuS₂: space group I4_1/amd, 24 atoms in the primitive cell, 17.90 Å³ per atom, 6.98 g/cm³", "Neighbours: Ag1 has 6 S (2 at 2.64 and 4 at 2.92 Å) and 4 Ag at 3.11 Å [AgS₆ octahedron, uneven bonds, angles 80 to 100°]. Ag2 has 4 S (2 at 2.59 and 2 at 2.93 Å), 4 Cu (2 at 2.86 and 2 at 3.29 Å) and 6 Ag (2 at 3.07, 2 at 3.11 and 2 at 3.27 Å). Cu has 2 S at 2.18 Å (174° apart) and 8 Ag (4 at 2.86 and 4 at 3.29 Å). S has 1 Cu at 2.18 Å and 7 Ag at 2.59 to 2.93 Å. The shortest Cu–Cu distance is 3.73 Å.", "Formation energy: −0.065 eV per atom, from fcc Ag (space group Fm-3m), fcc Cu (space group Fm-3m) and orthorhombic S₈ (space group Fddd).", "Magnetism: no moments. No lower state came from starting with parallel spins.", "Band gap (rev-vdW-DF2): none, or under 0.05 eV, as the valence and conduction bands touch or nearly do. They are at most 0.03 eV apart, and the search goes no further. The density of states at the Fermi level, averaged over about 0.1 eV, is under 0.02 per eV per atom."]}, "run_times": {"this_calculation": ["VASP, rev-vdW-DF2 single point, 4 runs (24 atoms): from 1.9 min (16 k-points, spin-polarised, light settings) to 3.9 min (5×5×5 k-mesh) on 32 vCPUs, summing to 12 min.", "The learned potential PET-OMat, finite-difference Hessian to precondition DFT's relaxation, 2 runs (24 atoms): 13 to 14 s each on 4 vCPUs (AMD EPYC).", "VASP, rev-vdW-DF2 relaxation, 2 runs (24 atoms): 7.1 min (75 k-points, 3 steps) and 18 min (3×3×3 k-mesh, 6 steps) on 32 vCPUs.", "VASP, rev-vdW-DF2 single point with band energies (24 atoms, 5×5×5 k-mesh, bands at 154 k-points): 16 min on 32 vCPUs (AMD EPYC).", "Together these used 28 vCPU-hours."]}}